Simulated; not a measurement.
{"material": "amorphous Ta₂O₅", "defect": "Sb in place of Ta", "method": "These results are calculated by density functional theory, in the hybrid HSE06 unless a key names another functional. The film is modelled by 6 periodic cells, with no surface, which were chosen from 8 for a low energy and a wide gap. First the learned potential PET-MAD-S 1.6 quenched them from the melt at about 70 K/ps, with springs to keep hot anions from pairing. r²SCAN then aged each by keeping whichever of over 100 local disturbances lowered it, and r²SCAN+rVV10 relaxed it to zero stress. Plain r²SCAN then relaxed its atoms once more. Each site is a random Ta atom of a cell. The film only relaxes about the defect, and isn't melted or annealed with it, so an impurity that was there during growth may be bonded otherwise. Our plane-wave PAW DFT code relaxed each charge at fixed volume and spin, first in r²SCAN (500 eV) from distorted starts and from the neighbouring charges' structures, and then in HSE06 (450 eV) from the best of those, at Γ. Spin–orbit coupling and zero-point motion are left out. Charged cells have Kumagai and Oba's correction, and vertical levels that of Gake et al., both in our own code, with the film's dielectric constants from perturbation theory in r²SCAN, at Γ in one to three of its cells.", "known_error": "In our tests, mostly on vacancies, H and main-group guests in oxides and nitrides, a site's thermodynamic level in HSE06 moved by 0.05 eV in VASP at the same structures (root mean square), by 0.2 in a cell four times as large, and by 0.2 with 60% more starts, which moved a mean of six sites by 0.1. Most hardly moved, and a few by 1 eV or more. Those starts moved HSE06's vertical levels by 0.4 eV, and formation energies in both HSE06 and r²SCAN by 0.2, apart from two sites in Si₃N₄. Where we compared them, HSE06's gaps of such cells lay from about 1.5 eV under measured ones (SiO₂ and AlN) to about 1 over (Nb₂O₅), so whether a level near an edge is in a real film's gap isn't settled.", "check_against_measurements": "In HSE06, eleven vertical levels in amorphous oxides were 0.9 eV from measured absorption, photoemission and detrapping energies (root mean square), which misses our bar of 0.6, though an absorption also has the attraction that these leave out. The error in a change was 1.2 eV, against 2.1 for predicting none. HSE06's thermodynamic levels in two silicate glasses failed against redox potentials in melts: under 80% of pairs were in order, and changes were worse than predicting none. A melt compensates each charge and these cells don't, and the errors follow the defect's charge, by about 1 eV for each unit.", "definitions": "A level is the Fermi level at which two relaxed charges are equal in energy, whatever barrier lies between them. A vertical level keeps the atoms of its first charge, and has no attraction between electron and hole. Each method's edges are its own highest filled and lowest empty levels of the same cell with nothing added. They can be tail states, and they and the film's own traps can lie on the miscoordinated atoms that a fast quench leaves. U is the level at which a charge gains an electron less that at which it loses one. It is given only at sites where every carrier is on or beside the defect, and the spin on the Sb changes in both steps with no bond between anions made or broken, so its mean needn't be the difference of the mean levels. A carrier counts as spread if under about half of it lies in a sphere of 15 atoms' volume. So small a cell can't hold a shallow, hydrogen-like state. A state with no unpaired electron is spin-restricted. Each method has its own state of each charge, which is the lowest that it found, except that one with a spread carrier has to be 0.7 eV lower to count, and one with a carrier trapped elsewhere 0.5 eV. Charges that weren't tried can be lower, as the film itself can trap further carriers. A bond is any contact within 0.45 Å of the covalent radii's sum that no third atom bridges at over 80°. Formation energies have the Fermi level at the method's own valence edge, and exchange atoms with rhombohedral Sb and bcc Ta. They leave out what the glass itself gained, where undoing the defect shows a gain. If the Sb held all the change, its formal valence would be the charge plus 5. An atom's spin or share is that in its Voronoi cell.", "charges_tried": ["+1", "0", "−1", "−2"], "site": "4 of 6", "place_angstrom": [6.42, 4.98, 0.48], "bonds_of_the_Ta_that_was_there_in_r2scan": "O at 1.87, O at 1.88, O at 1.90, O at 2.00, O at 2.00 Å", "the_host_cells_atoms_by_number_of_bonds_in_r2scan": {"O": {"2": 60, "3": 15}, "Ta": {"4": 1, "5": 14, "6": 14, "7": 1}}, "structure_before_relaxing_made_from_the_r2scan_host": {"lattice_angstrom": [[11.385, -0.149, 0.019], [-0.15, 11.592, -0.033], [0.018, -0.032, 11.585]], "positions_angstrom": {"O1": [10.08, 2.67, 7.03], "O2": [6.6, 0.81, 3.03], "O3": [1.36, 6.99, 7.25], "O4": [3.78, 0.42, 7.86], "O5": [0.48, 7.33, 9.8], "O6": [8.26, 4.22, 11.68], "O7": [0.49, 2.14, 9.58], "O8": [6.89, 9.37, 9.47], "O9": [7.6, 3.61, 7.08], "O10": [2.51, 10.36, 0.51], "O11": [4.69, 9.65, 7.81], "O12": [7.02, 8.35, 1.96], "O13": [11.04, 9.82, 5.12], "O14": [7.84, -1.3, 3.63], "O15": [6.18, 9.3, 5.57], "O16": [6.3, 3.47, 1.63], "O17": [4.39, 12.11, 4.33], "O18": [3.3, 6.65, 11.03], "O19": [7.62, 5.57, 5.23], "O20": [2.9, 8.93, 9.8], "O21": [3.16, 3.26, 3.51], "O22": [10.96, 4.2, 2.57], "O23": [5.86, 11.61, 6.14], "O24": [5.0, 9.76, 3.15], "O25": [5.49, 5.91, 6.39], "O26": [0.71, 3.21, 4.6], "O27": [2.99, 5.38, 8.45], "O28": [10.39, 6.23, 0.28], "O29": [1.05, 8.03, 0.74], "O30": [7.23, 1.32, 10.94], "O31": [9.91, 0.61, 10.91], "O32": [1.83, 5.92, 3.08], "O33": [3.13, 7.97, 2.15], "O34": [2.7, 1.44, 5.53], "O35": [10.83, 11.57, 8.2], "O36": [8.93, 3.02, 9.53], "O37": [5.44, 6.15, 1.56], "O38": [9.92, 4.56, 5.12], "O39": [10.57, 9.06, 7.38], "O40": [4.81, 8.71, 12.05], "O41": [4.74, -0.13, -0.85], "O42": [8.76, 2.34, 4.22], "O43": [1.4, 4.73, 10.34], "O44": [5.26, 4.44, 10.68], "O45": [5.44, 7.28, 4.06], "O46": [7.19, 8.03, 7.38], "O47": [10.53, 6.99, 5.65], "O48": [8.61, 5.39, 2.57], "O49": [8.7, 2.24, 1.59], "O50": [7.46, 10.57, 0.38], "O51": [10.63, 3.26, 0.09], "O52": [1.69, 3.47, 1.33], "O53": [5.51, 6.9, 9.08], "O54": [4.97, 2.94, 6.67], "O55": [10.93, 4.89, 8.23], "O56": [8.29, 5.77, 8.56], "O57": [1.56, 8.15, 4.63], "O58": [6.59, 11.63, 8.61], "O59": [1.82, 9.71, 7.11], "O60": [1.99, 11.42, 9.68], "O61": [3.05, 2.33, 10.8], "O62": [9.18, 7.98, 10.01], "O63": [1.12, 0.97, 0.16], "O64": [9.67, 8.7, 1.1], "O65": [7.14, 6.5, 11.04], "O66": [0.72, 9.73, 2.76], "O67": [3.63, 1.03, 1.75], "O68": [6.24, 3.42, 4.28], "O69": [1.26, 0.86, 3.19], "O70": [10.63, 0.6, 5.22], "O71": [8.32, 10.63, 6.8], "O72": [10.82, 6.96, 3.08], "O73": [11.19, 9.85, 10.6], "O74": [8.25, 7.74, 4.51], "O75": [9.77, 11.05, 2.4], "Ta76": [10.14, 10.75, 6.67], "Ta77": [4.39, 1.2, 6.33], "Ta78": [9.17, 4.08, 8.09], "Ta79": [6.02, 10.81, 4.24], "Ta80": [3.07, 0.58, 0.01], "Ta81": [1.41, 4.15, 3.03], "Ta82": [7.3, 2.46, 2.95], "Ta83": [11.18, 10.98, 3.55], "Ta84": [1.27, 3.03, 11.06], "Ta85": [6.26, 4.25, 5.96], "Ta86": [4.24, 5.78, 9.75], "Ta87": [8.92, 2.14, 11.29], "Ta88": [9.8, 4.78, 1.17], "Ta89": [3.02, 1.44, 3.56], "Ta90": [6.43, 11.18, 10.41], "Ta91": [1.08, 5.91, 8.8], "Ta92": [5.16, 7.96, 2.25], "Ta93": [10.33, 2.7, 5.2], "Ta94": [8.29, 9.75, 1.81], "Ta95": [1.19, 7.81, 2.8], "Ta96": [0.49, 8.29, 6.22], "Ta97": [10.72, 8.1, 11.14], "Ta98": [2.96, 10.22, 8.42], "Ta99": [6.54, 9.98, 7.49], "Ta100": [7.51, 7.32, 9.38], "Ta101": [2.94, 8.55, 11.71], "Ta102": [0.22, 0.26, 10.04], "Ta103": [6.63, 7.31, 5.51], "Ta104": [9.4, 6.22, 4.26], "Sb105": [6.42, 4.98, 0.48]}}, "gap_in_hse06_ev": 5.05, "gap_in_r2scan_ev": 3.94, "levels": [{"charges": "+1/0", "above_valence_edge_in_hse06_ev": 0.71, "below_conduction_edge_in_hse06_ev": 4.34, "above_valence_edge_in_r2scan_ev": 0.04, "notes_on_hse06": ["Here the spin changes on the atoms beside the Sb, and hardly on the Sb itself."]}, {"charges": "0/−1", "above_valence_edge_in_hse06_ev": 3.91, "below_conduction_edge_in_hse06_ev": 1.14, "above_valence_edge_in_r2scan_ev": 3.07}, {"charges": "−1/−2", "above_valence_edge_in_hse06_ev": 3.22, "below_conduction_edge_in_hse06_ev": 1.83, "above_valence_edge_in_r2scan_ev": 2.53}, {"charges": "0/−2", "above_valence_edge_in_hse06_ev": 3.56, "below_conduction_edge_in_hse06_ev": 1.49, "above_valence_edge_in_r2scan_ev": 2.8}], "vertical_levels": [{"from_charge": "+1", "to_charge": "0", "above_valence_edge_in_hse06_ev": 2.5, "below_conduction_edge_in_hse06_ev": 2.55}, {"from_charge": "−1", "to_charge": "0", "above_valence_edge_in_hse06_ev": 2.35, "below_conduction_edge_in_hse06_ev": 2.71}, {"from_charge": "−1", "to_charge": "−2", "above_valence_edge_in_hse06_ev": 4.55, "below_conduction_edge_in_hse06_ev": 0.5}, {"from_charge": "−2", "to_charge": "−1", "above_valence_edge_in_hse06_ev": 1.93, "below_conduction_edge_in_hse06_ev": 3.12}], "u_by_charge_in_hse06_ev": {"−1": -0.69}, "states_in_hse06": [{"charge": "+1", "unpaired_electrons": 1, "carriers": "on or beside the defect", "lowest_of_the_charges_tried_at_fermi_levels": "below 0.71 eV", "formation_energy_in_r2scan_ev": 5.84, "correction_included_in_hse06_ev": 0.04, "bonds_of_the_added_Sb": "O at 1.87, O at 1.89, O at 1.91, O at 1.91, O at 2.14 Å", "atoms_with_most_spin": [{"atom": "O65", "spin": 0.71, "from_the_added_atom_angstrom": 2.1, "bonds": "Ta at 2.01, Sb at 2.14 Å"}, {"atom": "O53", "spin": 0.29, "from_the_added_atom_angstrom": 3.6, "bonds": "Ta at 1.86, Ta at 2.04 Å"}], "other_minima": [{"uncorrected_energy_over_this_in_hse06_ev": 0.14, "unpaired_electrons": 1}, {"uncorrected_energy_over_this_in_hse06_ev": 0.25, "unpaired_electrons": 1}, {"uncorrected_energy_over_this_in_hse06_ev": 0.42, "unpaired_electrons": 1}], "unpaired_electrons_tried_in_either_method": [1], "starts": {"HSE06": 4, "r²SCAN": 8}, "largest_force_ev_per_angstrom": 0.036, "relaxed_positions_of_atoms_that_moved_over_0.15_angstrom": {"O6": [8.17, 4.39, 11.61], "O49": [8.7, 2.43, 1.54], "O53": [5.62, 6.91, 9.21], "O65": [6.94, 6.6, 10.93], "Ta100": [7.6, 7.39, 9.2]}}, {"charge": "0", "unpaired_electrons": 0, "lowest_of_the_charges_tried_at_fermi_levels": "above 0.71 eV and below 3.56 eV", "formation_energy_in_r2scan_ev": 5.88, "bonds_of_the_added_Sb": "O at 1.89, O at 1.91, O at 1.92, O at 1.95, O at 1.96 Å", "unpaired_electrons_tried_in_either_method": [0], "starts": {"HSE06": 2, "r²SCAN": 9}, "largest_force_ev_per_angstrom": 0.016}, {"charge": "−1", "unpaired_electrons": 1, "carriers": "on or beside the defect", "formation_energy_in_r2scan_ev": 8.95, "correction_included_in_hse06_ev": 0.08, "bonds_of_the_added_Sb": "O at 1.97, O at 1.98, O at 1.99, O at 2.12, O at 2.13 Å", "atoms_with_most_spin": [{"atom": "Sb105", "spin": 0.36}, {"atom": "O37", "spin": 0.13, "from_the_added_atom_angstrom": 2.0, "bonds": "Ta at 1.88, Sb at 1.98 Å"}, {"atom": "O16", "spin": 0.12, "from_the_added_atom_angstrom": 2.0, "bonds": "Ta at 1.89, Sb at 1.99 Å"}, {"atom": "O65", "spin": 0.1, "from_the_added_atom_angstrom": 2.1, "bonds": "Ta at 1.83, Sb at 2.12 Å"}], "unpaired_electrons_tried_in_either_method": [1], "starts": {"HSE06": 1, "r²SCAN": 10}, "largest_force_ev_per_angstrom": 0.014, "relaxed_positions_of_atoms_that_moved_over_0.15_angstrom": {"O37": [5.1, 6.16, 1.61], "Sb105": [6.46, 5.08, 0.66]}}, {"charge": "−2", "unpaired_electrons": 0, "carriers": "on or beside the defect", "lowest_of_the_charges_tried_at_fermi_levels": "above 3.56 eV", "formation_energy_in_r2scan_ev": 11.48, "correction_included_in_hse06_ev": 0.27, "bonds_of_the_added_Sb": "O at 2.03, O at 2.03, O at 2.07, O at 2.39, O at 2.40 Å", "other_minima": [{"uncorrected_energy_over_this_in_hse06_ev": 0.18, "unpaired_electrons": 0}], "unpaired_electrons_tried_in_either_method": [0, 2], "starts": {"HSE06": 2, "r²SCAN": 19}, "largest_force_ev_per_angstrom": 0.035, "relaxed_positions_of_atoms_that_moved_over_0.15_angstrom": {"O6": [8.43, 4.06, 11.71], "O12": [6.92, 8.23, 1.91], "O14": [7.71, -1.36, 3.54], "O16": [6.17, 3.21, 1.64], "O33": [3.02, 8.1, 2.16], "O37": [4.86, 6.15, 1.7], "O44": [5.26, 4.56, 10.79], "O49": [8.64, 1.97, 1.6], "O51": [10.72, 3.15, 0.18], "O53": [5.53, 6.85, 8.94], "O62": [9.27, 8.01, 9.87], "O65": [7.06, 6.85, 10.98], "O75": [9.68, 10.91, 2.44], "Ta94": [8.18, 9.62, 1.77], "Sb105": [6.36, 5.1, 0.82]}}]}